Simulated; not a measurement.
{"formula": "Cu2CdSiSeS3", "space_group": "Cm", "property": "surface energy and band edges", "of": {"face": "(0 1 0)", "termination": "Cu, with S at 0.14 Å beneath it as cut"}, "method": {"name": "r²SCAN on a slab, with HSE06 for the band edges that are marked so", "program": "dft", "known_error": "In our tests on ten faces, ionisation energies were on average 0.4 eV off in HSE06 and 0.8 in r²SCAN, and up to 1.1 and 1.7 too low (MgO), and seven faces' affinities 0.3 and 0.4 eV off on average, and up to 0.9 and 1.2; the surface energy is untested."}, "notes": ["The cut breaks 4.9 Cd–S (2.56 Å), 4.9 Cu–S (2.30 Å) and 4.9 Cu–Se (2.44 Å) bonds per nm², for the two new faces together.", "The slab is bare and stoichiometric. A learned potential (PET-OMat) chose its cut and starting positions, from which r²SCAN relaxed it, with its middle held. A reconstruction may have been missed.", "The remaining notes are on the crystal's structure and ground state.", "r²SCAN puts Cu's and Ag's filled d levels too high, so such a compound's gap is typically 0.6 to 1.1 eV too narrow, and can close."], "structure": {"cell": {"a": 7.823, "b": 7.805, "c": 6.473, "beta": 126.49}, "sites": [["Cu", "4b", 0, 0.2357, 0], ["Cd", "2a", 0.4908, 0, 0.4784], ["Si", "2a", 0.9813, 0, 0.4806], ["Se", "2a", 0.3443, 0, 0.7537], ["S", "2a", 0.8945, 0, 0.7394], ["S", "4b", 0.3595, 0.2823, 0.2265]], "relaxed_in": "r²SCAN", "starting_structure": "a calculated one from the Open Quantum Materials Database", "slab": {"atoms": 40, "thickness_A": 19.5, "surface_cell": {"a": 6.47, "b": 6.55, "gamma": 106.1}}}, "values": {"surface_energy_J_per_m2": 0.59, "ionisation_energy_eV": 5.6, "electron_affinity_eV": 4.36, "ionisation_energy_hse06_eV": 6.28, "electron_affinity_hse06_eV": 4.18, "gap_at_face_eV": 1.24, "tensile_surface_stress_averaged_over_directions_N_per_m": 0.0, "outer_atoms_move_out_from_slab_middle_A": {"Cu": -0.64}}, "ground_state": {"method": "r²SCAN", "program": "dft", "energy_above_hull_meV_per_atom": 14, "magnetic_order": "none"}, "run_times": {"this_property": ["The learned potential PET-OMat, first guess at the structure, which DFT may not use (8 atoms): 6 s on 4 vCPUs (AMD EPYC).", "The learned potential PET-OMat, screening and relaxations of candidate slabs, 3 runs (at most 128 atoms): from 43 s (1 face) to 3.1 min (13 faces) on 16 vCPUs (Intel Xeon), summing to 4.8 min.", "r²SCAN single point, 9 runs: from 25 s (32 atoms, 6 k-points, cell with vacuum) to 7.3 min (96 atoms, 30 k-points, cell with vacuum) on 16 vCPUs (AMD EPYC), summing to 14 min.", "r²SCAN single point, 9 runs: from 15 s (8 atoms, 80 k-points) to 98 s (24 atoms, 16 k-points, cell with vacuum) on 4 vCPUs, summing to 6.7 min.", "r²SCAN relaxation in a fixed cell, 3 runs (cell with vacuum): from 38 s (24 atoms, 9 k-points, 5 steps) to 1.7 min (32 atoms, 6 k-points, 7 steps) on 4 vCPUs (Intel Xeon 6975P-C), summing to 3.7 min.", "r²SCAN relaxation in a fixed cell, 3 runs (cell with vacuum): from 38 s (32 atoms, 9 k-points, 3 steps) to 53 s (40 atoms, 9 k-points, 6 steps) on 16 vCPUs (AMD EPYC), summing to 2.3 min.", "r²SCAN single point with band energies, 3 runs (cell with vacuum): from 70 s (40 atoms, 16 k-points, bands at 20 k-points) to 93 s (32 atoms, 16 k-points, bands at 38 k-points) on 16 vCPUs (AMD EPYC), summing to 4.1 min.", "r²SCAN single point with band energies, 2 runs (8 atoms, bands at 1 k-point): 10 s (48 k-points) and 14 s (100 k-points) on 4 vCPUs (AMD EPYC).", "HSE06 single point with band energies (8 atoms, 100 k-points, bands at 3 k-points): 26 s on 16 vCPUs (AMD EPYC).", "HSE06 single point, 3 runs (cell with vacuum): from 4.5 min (24 atoms, 4 k-points) to 12 min (32 atoms, 6 k-points) on 16 vCPUs (AMD EPYC), summing to 24 min.", "Together these used 14 vCPU-hours.", "These runs were for 4 cuts of its faces together."]}}